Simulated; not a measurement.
{"formula": "Hf2NiZn", "space_group": "P4/mmm", "property": "electric field gradients and quadrupole couplings", "method": {"name": "r²SCAN", "program": "our DFT code", "known_error": "In our tests on 74 crystals, none a known magnet or with a U, 83 quadrupole couplings lay typically 10% from the measured ones, but small ones can be far off, and in four salts with nearly degenerate d orbitals Fe's Mössbauer splittings were mostly 1.6 to 3 times too large."}, "notes": ["The gradients are for atoms at rest. Vzz is the tensor's principal value of largest size. A coupling is the size of eQVzz/h, for the isotope's tabulated quadrupole moment Q (Stone, IAEA, INDC(NDS)-0833, 2021).", "Spin–orbit coupling is left out, which can move the gradients at and beside Hf. In our tests it moved some heavy elements' by next to nothing, and Bi's in Bi₂Se₃ by over half.", "The gradient at Ni is less sure than the known error says. In our repeats of gradients over 0.3 × 10²¹ V/m² that passed our other checks, our DFT code's and VASP's sizes differed by over a quarter at 17 of 48 sites of Ni and 12 of 44 of Ir, against 4% of all others.", "The gradients are those of the magnetic state, whose order, uneven filling of the orbitals or slight distortion can give a site a gradient or an asymmetry that the structure's symmetry forbids. Where it makes a site's atoms differ, the largest is given. An NQR line leaves out the hyperfine field of that order, which would split it."], "caution": "Some of these results are doubtful; see the notes after them.", "values": {"sites": {"Hf": {"Vzz_1e21_V_per_m2": -0.69, "asymmetry": 0.0, "isotope": "177Hf", "quadrupole_coupling_size_MHz": 56.3, "highest_NQR_line_MHz": 12.1}, "Ni": {"Vzz_1e21_V_per_m2": -1.4, "asymmetry": 0.0, "isotope": "61Ni", "quadrupole_coupling_size_MHz": 5.49, "highest_NQR_line_MHz": 2.74}, "Zn": {"Vzz_1e21_V_per_m2": 0.85, "asymmetry": 0.0, "Vzz_axis": "along c", "isotope": "67Zn", "quadrupole_coupling_size_MHz": 2.5, "highest_NQR_line_MHz": 0.751}}}, "structure": {"cell": {"a": 3.228, "c": 6.432}, "sites": [["Hf", "2g", 0, 0, 0.2387], ["Ni", "1c", 0.5, 0.5, 0], ["Zn", "1d", 0.5, 0.5, 0.5]], "relaxed_in": "r²SCAN", "starting_structure": "a calculated one from the Alexandria database"}, "ground_state": {"method": "r²SCAN", "program": "our DFT code", "energy_above_hull_meV_per_atom": 90, "magnetic_order": "antiferromagnetic"}, "notes_on_the_results": {"notes": ["At Hf and Ni, a coarser mesh of k-points may change the gradient by up to a quarter, or by 0.04 × 10²¹ V/m² where it is small.", "The remaining notes are on the crystal's structure and ground state.", "DFT often gives a metal weak moments that the real one lacks, so this one's may not be real."]}, "run_times": {"this_property": ["Our DFT code, r²SCAN single point with electric field gradients, 2 runs (8 atoms, spin-polarised): 31 s (1,452 k-points) and 68 s (2,888 k-points) on 16 vCPUs."]}}